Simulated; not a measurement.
{"formula": "Li5PS4F2", "space_group": "Amm2", "property": "effective masses", "method": {"name": "r²SCAN without spin–orbit coupling or phonons, as the bare bands' conductivity masses, averaged over each edge's carriers at 300 K", "program": "The DFT code and BoltzTraP2 26.3.1", "known_error": "In our tests against HSE06 with spin–orbit coupling, r²SCAN's mean masses were 8% off for the electrons of 12 semiconductors and 13% off for the holes of nine, which were mostly too light."}, "notes": ["A carrier's mass is the harmonic mean over directions.", "The distance to the next band is the least at one k-point, among the states within 0.1 eV of the edge.", "Coordinates of k are in the reciprocal axes of the conventional cell.", "The remaining notes are on the crystal's structure and ground state.", "The gap in r²SCAN is typically 20 to 30% too narrow, by our tests."], "values": {"electron_mass_mₑ": 0.74, "electron_masses_by_direction_mₑ": {"along a": 0.42, "along b": 0.72, "along c": 3.6}, "electron_density_of_states_mass_mₑ": 1.1, "effective_density_of_conduction_states_at_300_K_per_cm3": 2.8e+19, "conduction_bottom_at": "zone-boundary point k = (0, 1, 0)", "distance_to_the_next_conduction_band_eV": 1.05, "hole_mass_mₑ": 1.4, "hole_masses_by_direction_mₑ": {"along b": 0.7, "along c": 2.6, "along a": 2.6}, "hole_density_of_states_mass_mₑ": 2.5, "effective_density_of_valence_states_at_300_K_per_cm3": 1e+20, "valence_top_at": "near k = (0.5, 1, 0.2)", "distance_to_the_next_valence_band_eV": 0.68}, "structure": {"cell": {"a": 6.666, "b": 9.895, "c": 5.429}, "sites": [["Li", "2a", 0, 0, 0], ["Li", "8f", 0.2062, 0.2147, 0.3772], ["P", "2b", 0.5, 0, 0.8488], ["S", "4c", 0.2399, 0, 0.6466], ["S", "4e", 0.5, 0.1651, 0.0728], ["F", "4d", 0, 0.1843, 0.1299]], "relaxed_in": "r²SCAN", "starting_structure": "a calculated one from the Alexandria database"}, "ground_state": {"method": "r²SCAN", "program": "dft", "energy_above_hull_meV_per_atom": 53, "magnetic_order": "none"}, "run_times": {"this_property": ["r²SCAN single point with band energies, 3 runs (12 atoms, 72 k-points): from 12 s (bands at 1 k-point) to 17 s (bands at 60 k-points) on 4 vCPUs (Intel Xeon), summing to 45 s.", "r²SCAN single point with band energies, 4 runs (12 atoms, 72 k-points): from 13 s (bands at 252 k-points) to 18 s (bands at 320 k-points) on 16 vCPUs (Intel Xeon), summing to 60 s.", "BoltzTraP2, band interpolation and Boltzmann transport (12 atoms, 3 bands, 611 irreducible k-points): 27 s on 4 vCPUs (AMD EPYC).", "Together these used 21 vCPU-minutes."]}}